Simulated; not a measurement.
{"formula": "ZrPdAs", "space_group": "P-62m", "property": "Bader charges", "method": {"name": "r²SCAN, with Bader's analysis of the density", "program": "our DFT code", "known_error": "In our tests on over 100 crystals, our DFT code's and VASP's mean charges of an element differed by 0.01 e in the median, and by about 0.3 e at most, in perchlorates, where our DFT code's match a calculation with all the electrons."}, "notes": ["Sites are numbered by element in the order of the structure's list, and are given only where an element's atoms differ by 0.05 e or more.", "A Bader charge is not an oxidation state: in a salt it's usually smaller, and in an alloy it also counts how the atoms share the space.", "Our own script averages the atoms' charges, and gives any maximum of the density on a bond between two like atoms of a non-metal or metalloid to those atoms.", "Electrons between the atoms, as in an electride, count as an atom's unless the density has a maximum there."], "caution": "The crystal's structure or ground state is in some doubt; see the notes after the results.", "structure": {"cell": {"a": 6.73, "c": 3.965}, "sites": [["Zr", "3f", 0.405, 0, 0], ["Pd", "3g", 0.738, 0, 0.5], ["As", "1a", 0, 0, 0], ["As", "2d", "1/3", "2/3", 0.5]], "relaxed_in": "r²SCAN", "starting_structure": "a calculated one from the Materials Cloud three-dimensional crystals database, as copied in the data set Massive Atomic Diversity"}, "values": {"mean_charges_e": {"Zr": 1.57, "Pd": -0.58, "As": -0.99}, "charges_of_unlike_sites_e": {"As1": -0.71, "As2": -1.12}, "mean_basin_volumes_Å3": {"Zr": 14.5, "Pd": 18.0, "As": 19.3}}, "ground_state": {"method": "r²SCAN", "program": "our DFT code", "energy_above_hull_meV_per_atom": 56, "magnetic_order": "ferromagnetic", "kind_of_order_is_decided_in_this_method": false}, "notes_on_the_results": {"notes": ["The remaining notes are on the crystal's structure and ground state.", "Another structure of this formula, one built by analogy with a form of ZrNiAs, in space group Pnma, lies 22 meV per atom below the crystal.", "Another structure of this formula, a measured one (COD 1526314) in space group Pmmn, lies 19 meV per atom below the crystal.", "The magnetic order is undecided, since the lowest states are too close to rank with confidence. DFT often gives a metal weak moments that the real one lacks, so this one's may not be real."]}, "run_times": {"this_property": ["Our DFT code, r²SCAN single point with Bader charges (9 atoms, 832 k-points, spin-polarised): 78 s on 4 vCPUs (AMD EPYC)."]}}